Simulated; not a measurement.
{"material": "amorphous Si₇₈B₂₂ oxide", "family": "silicate glasses and oxynitrides", "design": {"base": "Si", "second": "B", "second_percent": 22, "third": null, "third_percent": 0, "fourth": null, "fourth_percent": 0, "nitrogen": 0}, "nominal_atomic_percent": {"B": 7.61, "O": 65.4, "Si": 26.99}, "method": "One cell of this glass, which learned potentials quenched from the melt and DFT then relaxed. One cell's values scatter about the glass's. Springs kept the hot anions from pairing. So fast a quench leaves more disorder than a real glass has, and the composition may really crystallise or unmix. VASP then calculated the cells in r²SCAN+rVV10 at one k-point, without spin. A cell counts as relaxed if no force is over 0.15 eV/Å. A learned potential proposes how the ions follow a strain or a field, and directions in which it slides are pinned. That can leave one cell's modulus a fifth too high. The moduli are Voigt's averages, an upper bound. Neighbours are counted within 1.32 times the cation's usual distance to its three nearest anions, and their means are over the cations. The mean bond length averages each kind of bond's median. The formation energy is from the elements' crystals and molecules, whose runs had their own cutoff and k-meshes, with no correction. The electrons' responses are plain r²SCAN's. The spectrum is of independent electrons on a finer mesh, with the empty bands raised by HSE06's shift. Tauc's line is fitted where α is 30,000 to 200,000 per cm, and no gap is given where it ends well below the cells' lowest transitions. The index is at 633 nm, from ε∞ in a finite field, with that spectrum's dispersion.", "check_against_measurements": {"summary": "Against measurements on dense films and bulk glasses of oxides and oxynitrides, this method's mean error, and its root-mean-square error in a change, were: density 1% low and 5% (45 cases); Young's modulus 18% low and 21% (29 cases); index 1% high and 3% (34 cases); dielectric constant κ 3% low and 37% (76 cases); Tauc gap 13% low and 23% (31 cases, and 1 with no value). Over amorphous materials of all sorts, they were 1% high and 2% for 50 bond lengths, and 1% high and 13% for 53 coordination numbers. No formation energy or thermal conductivity was compared.", "properties": {"density": {"bar": "met", "least_change_taken_as_resolved": "12%"}, "Young's modulus": {"bar": "missed, with an error in a change of 21% (23% among films), against a bar of 11% and 64% for predicting no change", "least_change_taken_as_resolved": "26%"}, "refractive index": {"bar": "missed, with an error in a change of 4.1% among films, against a bar of 3.5% and 19% for predicting no change", "least_change_taken_as_resolved": "7%"}, "dielectric constant κ": {"bar": "missed, with an error in a change of 37% (45% among films), against a bar of 15% and 90% for predicting no change", "least_change_taken_as_resolved": "57%"}, "Tauc gap": {"bar": "missed, with an error in a change of 23%, against a bar of 9% and 39% for predicting no change", "least_change_taken_as_resolved": "26%"}, "mean bond length": {"bar": "missed, with an error in a change of 2.7% among films, against a bar of 2% and 22% for predicting no change", "least_change_taken_as_resolved": "4%"}, "mean coordination number": {"bar": "missed, with an error in a change of 13% (15% among films), against a bar of 10% and 69% for predicting no change", "least_change_taken_as_resolved": "17%"}}}, "atoms_in_the_cell": {"B": 8, "O": 66, "Si": 27}, "density_g_per_cm3": 2.184, "youngs_modulus_gpa": 52.048, "mean_coordination": 3.771, "mean_bond_length_angstrom": 1.576, "formation_energy_ev_per_atom": -2.876, "static_dielectric_constant": 3.674, "refractive_index": 1.468, "tauc_gap_ev": 8.341, "bulk_modulus_gpa": 31.574, "shear_modulus_gpa": 21.24, "electronic_dielectric_constant": 2.133, "hse06_gap_between_levels_at_gamma_ev": 7.409, "failures": [], "structure_from_the_learned_potential": {"cubic_cell_side_angstrom": 11.283, "positions_angstrom": {"B": [[6.714, 5.919, 0.49], [4.628, 4.904, 6.733], [6.788, 2.046, 9.366], [1.002, 3.069, 9.711], [4.992, 10.558, 0.115], [10.728, 7.046, 1.747], [3.778, 8.775, 5.806], [8.495, 0.583, 8.611]], "O": [[0.819, 1.945, 8.938], [5.373, 11.236, 7.016], [7.127, 7.214, 0.389], [10.369, 5.51, 9.643], [6.229, 2.136, 8.125], [1.614, 4.161, 9.148], [11.049, 9.958, 0.783], [7.945, 0.348, 7.378], [2.926, 11.263, 8.235], [8.393, 9.574, 0.075], [3.206, 8.834, 9.347], [3.483, 4.309, 7.193], [4.973, 8.349, 6.307], [7.041, 6.675, 6.371], [7.756, 1.105, 9.642], [9.798, 3.087, 8.631], [0.94, 0.986, 1.153], [0.486, 3.134, 10.966], [1.686, 7.904, 7.457], [4.769, 11.103, 1.353], [10.28, 8.099, 10.263], [4.69, 5.746, 5.644], [2.962, 7.894, 5.15], [1.93, 2.739, 4.426], [9.889, 6.627, 5.141], [1.16, 6.081, 5.643], [0.656, 3.408, 2.205], [6.184, 3.658, 3.603], [9.669, 11.096, 5.164], [4.599, 9.682, 3.453], [5.767, 4.691, 7.467], [6.612, 1.81, 5.528], [10.988, 4.293, 4.511], [6.034, 7.601, 4.11], [1.164, 0.256, 5.118], [8.52, 2.548, 3.844], [1.288, 7.061, 9.929], [6.447, 2.921, 10.323], [8.671, 0.149, 2.759], [7.147, 10.09, 4.474], [9.837, 2.114, 1.367], [9.666, 7.859, 1.462], [10.821, 1.677, 6.61], [11.225, 7.104, 3.008], [3.398, 1.321, 6.012], [2.348, 10.133, 1.777], [7.727, 4.185, 5.753], [7.11, 5.067, 1.513], [4.307, 11.065, 10.34], [11.277, 6.305, 0.738], [7.301, 2.301, 1.668], [5.877, 5.464, 10.79], [10.872, 1.779, 3.934], [9.408, 8.966, 3.83], [1.712, 10.636, 10.512], [8.235, 5.148, 8.193], [5.05, 3.554, 1.084], [6.882, 9.093, 2.174], [0.37, 8.539, 5.196], [4.005, 3.861, 9.858], [10.601, 4.962, 7.059], [5.814, 9.505, 11.143], [3.36, 6.237, 8.8], [9.854, 0.478, 8.766], [3.252, 0.651, 3.448], [3.303, 10.012, 6.024]], "Si": [[7.247, 3.057, 4.695], [8.703, 10.416, 4.043], [3.71, 10.703, 2.519], [9.868, 8.961, 0.288], [2.388, 7.526, 8.868], [11.102, 6.701, 10.439], [8.644, 1.748, 2.411], [6.14, 9.136, 3.582], [5.676, 7.06, 5.591], [0.496, 3.121, 3.775], [6.41, 3.632, 1.984], [3.773, 0.013, 6.87], [6.537, 1.053, 6.953], [1.194, 10.73, 0.756], [7.058, 8.805, 0.616], [10.673, 1.768, 8.211], [2.433, 1.226, 4.723], [10.921, 0.819, 5.241], [10.493, 7.87, 4.268], [0.126, 2.384, 1.069], [5.295, 3.942, 10.793], [9.767, 4.689, 8.397], [10.949, 5.468, 5.587], [3.023, 10.427, 9.602], [1.542, 7.628, 5.865], [7.23, 5.171, 6.947], [3.11, 4.626, 8.747]]}}, "structure_relaxed_by_dft": {"cubic_cell_side_angstrom": 11.306, "positions_angstrom": {"B": [[6.729, 5.934, 0.494], [4.63, 4.912, 6.752], [6.808, 2.05, 9.392], [1.004, 3.068, 9.735], [5.002, 10.585, 0.122], [10.756, 7.059, 1.749], [3.786, 8.802, 5.811], [8.516, 0.583, 8.636]], "O": [[0.827, 1.945, 8.951], [5.381, 11.275, 7.046], [7.135, 7.234, 0.397], [10.39, 5.523, 9.653], [6.266, 2.149, 8.139], [1.619, 4.163, 9.176], [11.078, 9.968, 0.795], [7.964, 0.352, 7.399], [2.93, 11.278, 8.251], [8.415, 9.593, 0.081], [3.206, 8.85, 9.37], [3.484, 4.31, 7.214], [4.981, 8.366, 6.316], [7.05, 6.676, 6.388], [7.774, 1.104, 9.67], [9.835, 3.094, 8.637], [0.936, 0.986, 1.157], [0.468, 3.125, 10.983], [1.701, 7.937, 7.462], [4.767, 11.139, 1.358], [10.3, 8.115, 10.293], [4.69, 5.769, 5.671], [2.962, 7.925, 5.153], [1.935, 2.741, 4.431], [9.912, 6.641, 5.142], [1.157, 6.107, 5.664], [0.66, 3.409, 2.209], [6.197, 3.658, 3.614], [9.686, 11.129, 5.165], [4.617, 9.699, 3.452], [5.775, 4.69, 7.479], [6.635, 1.805, 5.537], [11.024, 4.306, 4.52], [6.049, 7.621, 4.127], [1.164, 0.256, 5.12], [8.539, 2.554, 3.851], [1.28, 7.078, 9.928], [6.449, 2.917, 10.352], [8.679, 0.152, 2.764], [7.167, 10.106, 4.486], [9.858, 2.122, 1.381], [9.688, 7.873, 1.466], [10.848, 1.672, 6.624], [11.25, 7.125, 3.013], [3.396, 1.327, 6.031], [2.352, 10.159, 1.785], [7.741, 4.182, 5.77], [7.116, 5.083, 1.526], [4.308, 11.076, 10.365], [11.303, 6.324, 0.731], [7.314, 2.313, 1.673], [5.907, 5.466, 10.807], [10.894, 1.791, 3.946], [9.437, 8.995, 3.828], [1.716, 10.652, 10.54], [8.25, 5.138, 8.205], [5.06, 3.565, 1.088], [6.908, 9.109, 2.184], [0.368, 8.56, 5.203], [4.014, 3.884, 9.884], [10.612, 4.976, 7.065], [5.836, 9.539, 11.182], [3.354, 6.248, 8.805], [9.882, 0.484, 8.79], [3.264, 0.646, 3.466], [3.325, 10.047, 6.026]], "Si": [[7.263, 3.058, 4.704], [8.722, 10.439, 4.048], [3.719, 10.725, 2.528], [9.889, 8.979, 0.296], [2.39, 7.545, 8.877], [11.124, 6.714, 10.452], [8.658, 1.755, 2.415], [6.158, 9.154, 3.588], [5.688, 7.075, 5.606], [0.502, 3.13, 3.783], [6.42, 3.645, 1.992], [3.781, 0.018, 6.888], [6.557, 1.059, 6.968], [1.197, 10.752, 0.762], [7.078, 8.824, 0.621], [10.703, 1.767, 8.226], [2.439, 1.227, 4.734], [10.945, 0.822, 5.249], [10.514, 7.891, 4.273], [0.125, 2.387, 1.072], [5.308, 3.95, 10.817], [9.788, 4.697, 8.409], [10.973, 5.483, 5.596], [3.025, 10.446, 9.622], [1.545, 7.655, 5.872], [7.239, 5.17, 6.962], [3.111, 4.634, 8.769]]}}, "run_times": ["melt and quench on the learned potential PET-MAD-S 1.6 (with VASP's single points, to correct its pressure), 6 runs (101 to 104 atoms): 4,327 to 7,493 s each on 4 vCPUs (AMD EPYC, Intel Xeon).", "r²SCAN+rVV10 relaxation in VASP, 6 runs (101 to 104 atoms): 330 to 610 s each on 16 vCPUs (AMD EPYC, Intel Xeon).", "r²SCAN response to a field in VASP, 4 runs (101 to 104 atoms): 1,139 to 2,018 s each on 16 vCPUs (AMD EPYC).", "r²SCAN response to a field in VASP (again, by damped steps, as the Born charges had missed their sum rule), 2 runs (101 to 104 atoms): 1,521 to 1,716 s each on 16 vCPUs (AMD EPYC, Intel Xeon).", "r²SCAN+rVV10 force constants in VASP, 4 runs (101 to 104 atoms): 496 to 1,192 s each on 16 vCPUs (AMD EPYC).", "r²SCAN+rVV10 elastic constants in VASP, 6 runs (101 to 104 atoms): 534 to 1,659 s each on 16 vCPUs (AMD EPYC, Intel Xeon).", "HSE06 levels in VASP, 4 runs (101 to 104 atoms): 151 to 190 s each on 16 vCPUs (AMD EPYC, Intel Xeon).", "r²SCAN optical spectrum in VASP, 4 runs (101 to 104 atoms): 597 to 761 s each on 16 vCPUs (AMD EPYC)."]}